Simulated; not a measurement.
{"formula": "Sc6Ga2O", "space_group": "Fm-3m", "property": "electron–phonon coupling and superconductivity", "method": {"name": "An attempt at harmonic phonons and their coupling to the electrons by linear response in r²SCAN, without spin–orbit coupling, and then at the isotropic Eliashberg equations, with an assumed μ* of 0.13, the conventional value (arXiv:cond-mat/9604124), which we take at the phonons' root mean square energy", "program": "dft", "known_error": "In our tests on 39 superconductors it gave 0.3 to 5.5 times the measured transition temperature, and typically 1.3 times, on 20 its λ was typically 1.5 times the value inferred from experiment, and a few metals that hardly superconduct, or don't, got transitions of up to 12 K."}, "notes": ["Spin fluctuations are left out, and if they are strong here they would lower the transition, or remove it.", "The remaining notes are on the crystal's structure and ground state.", "r²SCAN can give a metal moments that are too large, or that the real one lacks, and can choose the wrong order."], "caution": "Some of these results are doubtful; see the notes after them.", "structure": {"cell": {"a": 8.753}, "sites": [["Sc", "24e", 0.2517, 0, 0], ["Ga", "8c", 0.25, 0.25, 0.25], ["O", "4a", 0, 0, 0]], "relaxed_in": "r²SCAN", "starting_structure": "a calculated one from the Alexandria database"}, "values": {"electron_phonon_coupling_lambda": null, "superconducting_temperature_K": null}, "ground_state": {"method": "r²SCAN", "program": "dft", "energy_above_hull_meV_per_atom": 47, "magnetic_order": "ferromagnetic"}, "notes_on_the_results": {"notes": ["No value is given. The ground state has moments, which a run in PBEsol didn't keep, and this calculation is of the crystal without them.", "The run's numbers follow all the same. They may be far off.", "The DFT code relaxed the crystal again in r²SCAN, where its volume is 0.4% smaller. Linear response gave its harmonic phonons and their coupling to the electrons, on a mesh that stands for a supercell 12 Å wide. The electrons' smearing of 0.4 eV, with which the phonons were calculated, can hide a weak charge-density wave. For the sums over the Fermi surface, the phonons and their coupling were interpolated onto a much denser mesh.", "Coupling: λ = 0.61, with 0.85 states per eV per atom at r²SCAN's Fermi level. The phonons that couple have a logarithmic mean of 18.7 meV and a root mean square of 23.3 meV, so λ⟨ω²⟩ = 329 meV². That product goes inversely as the mass of the atoms that move, so it weighs light atoms most, and compares the strength of scattering only between crystals of like masses. The highest phonon is 55.9 meV.", "Phonons under 18.8 meV give half of λ. By wavevector, the 45% of the zone that couples most strongly gives half. The three lowest of the 27 branches give 15%. By the atoms that move, Sc gives 0.43, Ga gives 0.13 and O gives 0.04.", "Transition: the isotropic Eliashberg equations give 3.3 K with an assumed repulsion of μ* = 0.13 at the phonons' root mean square energy, 4.8 K with 0.10 and 2.1 K with 0.16. McMillan's formula gives 3.6 K, and Allen and Dynes's 3.7 K.", "The anisotropic equations, which let the gap vary over the Fermi surface as it can in a clean crystal, and follow the density of states away from the Fermi level, give 3.5 K. At a quarter of that temperature, the middle 90% of the states at the Fermi level have gaps of 0.38 to 0.61 meV, a spread of 44% of their mean.", "The coupling makes the electrons 1 + λ = 1.61 times as heavy, and with that their heat capacity over the temperature is γ = 28.88 mJ/(mol K²) per formula unit. The bands alone give a plasma energy of E = 3.0 eV and a Fermi speed of v = 0.27 × 10⁶ m/s, in the mean over directions. Without defects, the London penetration depth is then ħc√(1 + λ)/E = 83 nm. Mitrović's fit gives a superconducting gap of Δ = 0.506 meV for the isotropic transition, and so a coherence length of ħv/(πΔ(1 + λ)) = 70.7 nm.", "With an eighth of the points on the mesh for the Fermi surface, λ comes out within 1%, and the transition within 0.1 K. The full mesh's density of states is within 3% of the converged one. The phonons' own mesh wasn't refined."]}, "run_times": {"this_property": ["r²SCAN single point, 2 runs (9 atoms): 10 s (4×4×4 k-mesh) and 16 s (8×8×8 k-mesh) on 4 vCPUs (Intel Xeon).", "r²SCAN relaxation (9 atoms, 6×6×6 k-mesh, 5 steps): 14 s on 4 vCPUs (Intel Xeon).", "r²SCAN DFPT electron–phonon coupling with its ground state, Boltzmann resistivity and Eliashberg equations (9 atoms, 6×6×6 k-mesh, 2×2×2 q-mesh, 16×16×16 fine k- and q-mesh): 8.0 min on 16 vCPUs (AMD EPYC).", "Together these used 2.2 vCPU-hours."]}}